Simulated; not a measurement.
{"formula": "K2Na2US4", "space_group": "C2/m", "property": "relaxed structure and formation energy", "method": {"name": "r²SCAN+rVV10", "program": "dft", "known_error": "On compounds of Pa to Cm in our tests, with or without rVV10, it missed over 50 measured formation enthalpies by 0.07 to 0.08 eV per atom and 147 volumes by 2.2% on average. Its competing phases and elements may have used any of our builds. Put on one zero, their energies agreed within 0.13 meV per atom in nine of ten, but about one magnetic run in fifty ended in another state."}, "notes": ["A learned potential took the relaxation's first steps, and DFT finished it. No distortion of lower symmetry was looked for, except any that an order of spins or orbitals brings, so the crystal may be unstable against one.", "The values with spin–orbit coupling rest on a further run, with no atom moved and the spins started along c. All the others leave it out. With Pa to Cm we haven't tested the coupling's effect on the formation energy against measurement, and it can differ much between functionals and between programs.", "The hull is built from a list of measured and predicted phases of these elements, in the same method. Most of those were relaxed by a learned potential and then loosely by DFT, which in a few left the potential's cell as it was.", "In our tests the cohesive energies of Th to Cm missed by up to 1 eV per atom.", "A label such as S1 counts that element's sites, in the structure's order.", "The formation energy is relative to bcc K, bcc Na, α-U and orthorhombic S₈.", "Our list of phases has no other structure of this formula, so none was compared.", "A partly filled 5f shell has several states in r²SCAN, and a calculation can end in one that is up to 0.1 eV per atom above the lowest, with another gap and another ranking of the magnetic orders.", "The moments on uranium are the spins alone, without the orbital moment, which opposes the spin and is usually as large or larger. The real moments on uranium, and their order, may be quite different, or they may vanish.", "Uranium has no stable isotope, so this crystal is radioactive.", "Its gap is called direct or indirect in the zone of the magnetic cell, which is twice as large as the crystal's primitive cell and folds its bands. r²SCAN puts the filled 5f levels of uranium too high and the empty ones too low, so the real gap may be much wider than r²SCAN's.", "With spin–orbit coupling a gap in r²SCAN+rVV10 is usually too narrow, so it needn't be nearer the real one than the gap without.", "r²SCAN+rVV10 can choose the wrong magnetic order, or give one to a crystal that really has none."], "values": {"formation_energy_eV_per_atom": -1.536, "energy_above_hull_meV_per_atom": 56, "cohesive_energy_eV_per_atom": 4.03, "band_gap_eV": 1.01, "gap_is_direct": false, "least_direct_gap_eV": 1.04, "density_g_per_cm3": 3.16, "volume_Å3_per_atom": 28.65, "magnetic_order": "antiferromagnetic", "kind_of_order_is_decided_in_this_method": true, "net_moment_μB_per_formula_unit": 0.0, "formation_energy_with_spin_orbit_eV_per_atom": -1.537, "band_gap_with_spin_orbit_eV": 0.83, "dimensions_of_bonding": 3, "is_polar": false, "nearest_neighbours_Å": {"U–S": 2.69, "Na–S": 2.7, "K–S": 3.11}, "neighbours": {"K": "5 S (2 at 3.11, 1 at 3.13 and 2 at 3.22 Å) [distorted KS₅ square pyramid]", "Na": "4 S (1 at 2.70, 2 at 2.72 and 1 at 2.76 Å) [NaS₄, with angles of 92, 103, 107 and 149°]", "U": "6 S (2 at 2.69 and 4 at 2.80 Å) [US₆ octahedron, angles 81 to 99°]", "S1": "1 U at 2.69 Å, 3 Na (2 at 2.72 and 1 at 2.76 Å) and 2 K at 3.11 Å", "S2": "1 Na at 2.70 Å, 2 U at 2.80 Å and 3 K (1 at 3.13 and 2 at 3.22 Å)"}, "shortest_distances_of_other_pairs_Å": {"Na–Na": 3.26, "Na–U": 3.81, "K–Na": 3.95}, "lowest_mixture_of_other_formulas": [{"formula": "K3NaU2S6", "space_group": "C2/m", "share_of_atoms": 0.667, "formation_energy_eV_per_atom": -1.744, "structure_is_from": "Alexandria"}, {"formula": "Na2S", "space_group": "Fm-3m", "share_of_atoms": 0.167, "formation_energy_eV_per_atom": -1.271, "structure_is_from": "the Materials Project"}, {"formula": "KNaS", "space_group": "Pnma", "share_of_atoms": 0.167, "formation_energy_eV_per_atom": -1.309, "structure_is_from": "the Materials Project"}], "energy_above_that_mixture_meV_per_atom": 56}, "structure": {"cell": {"a": 14.652, "b": 4.244, "c": 10.409, "beta": 127.19}, "sites": [["K", "4i", 0.1774, 0, 0.7954], ["Na", "4i", 0.3523, 0, 0.6188], ["U", "2a", 0, 0, 0], ["S", "4i", 0.2094, 0, 0.2859], ["S", "4i", 0.4331, 0, 0.102]], "relaxed_in": "r²SCAN+rVV10", "before_relaxation": {"source": "a calculated one from the Alexandria database", "space_group": "C2/m", "cell": {"a": 14.9, "b": 4.246, "c": 10.487, "beta": 127.13}, "sites": [["K", "4i", 0.1804, 0, 0.7987], ["Na", "4i", 0.3519, 0, 0.6189], ["U", "2a", 0, 0, 0], ["S", "4i", 0.2076, 0, 0.2829], ["S", "4i", 0.4353, 0, 0.1015]]}}, "notes_on_the_results": {"notes": ["Through its 4 S, Na shares edges with 2 Na and 2 U, and corners with 2 Na (Na–S–Na 103°) and 1 U. Through its 6 S, U shares edges with 4 Na and 2 U, and corners with 2 Na. That count leaves out K."]}, "run_times": {"relaxation_and_ground_state": ["The learned potential PET-OMat, first guess at the structure, which DFT may not use (9 atoms): 7 s on 4 vCPUs (AMD EPYC).", "r²SCAN+rVV10 single point, 4 runs (9 atoms): from 8 s (48 k-points, light settings) to 25 s (40 k-points, spin-polarised) on 4 vCPUs (Intel Xeon), summing to 68 s.", "r²SCAN+rVV10 single point, 7 runs (spin-polarised): from 7 s (18 atoms, 24 k-points, light settings) to 34 s (18 atoms, 96 k-points) on 16 vCPUs (Intel Xeon), summing to 1.7 min.", "r²SCAN+rVV10 relaxation, 2 runs (spin-polarised): 2.4 min (9 atoms, 81 k-points, 7 steps) and 8.7 min (18 atoms, 18 k-points, 4 steps) on 16 vCPUs (Intel Xeon).", "r²SCAN+rVV10 relaxation, with its SCF unconverged (18 atoms, 18 k-points, spin-polarised): 1.8 min on 16 vCPUs (Intel Xeon).", "r²SCAN+rVV10 single point, 2 runs (18 atoms, 96 k-points, spin-polarised): 9.5 to 12 min each on 16 vCPUs (Intel Xeon).", "r²SCAN+rVV10 single point with band energies, 3 runs (18 atoms, spin-polarised): from 26 s (18 k-points, bands at 14 k-points) to 81 s (96 k-points, bands at 29 k-points) on 16 vCPUs (Intel Xeon), summing to 3.1 min.", "r²SCAN+rVV10+SOC single point with band energies, 2 runs (18 atoms, 18 k-points): 82 s (bands at 14 k-points) and 1.7 min (with a search for the band edges over many further k-points) on 16 vCPUs (Intel Xeon).", "Together these used 11 vCPU-hours."]}}